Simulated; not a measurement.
{"series": "insertion in a surface bond, as the crystal changes (reaction: SiCl₂(g) + Cl* → SiCl₃*; face: (001)-2×1; cover of the other sites: Cl)", "what_changes": "the crystal", "about": "These values are gathered from the members' own records, and the series may have further members that aren't given here. A pair of members is compared in the methods that have both. The methods disagree on it if two put it in opposite orders, each by more than any stated margin, and it's otherwise too close to tell if one is within that margin. Signs are counted likewise. A percentage is null where the mean size is within the margin. Agreement between methods doesn't show that they're right.", "quantities": [{"quantity": "the barrier from the lowest earlier minimum on the surface to the saddle, in eV", "methods_and_checks": ["Plane-wave PAW DFT on slabs in the DFT code, with no zero-point terms. A learned potential proposed the structures, r²SCAN+rVV10 converged them, and any other method is a single point on those. This sort of step hasn't been checked against measurements. Where 17 of our saddles' energies from the gas were set against experiments, mostly for small molecules on silicon and metals, r²SCAN+rVV10 was off by 0.38 eV on average (70% of their mean size), and too low in 16. On the same structures the error was 0.30 eV (55%) in rev-vdW-DF2, 0.28 eV (51%) in RPBE. RPBE has no dispersion term, so can put a state that dispersion binds, as it does a large adsorbed molecule, far too high. The methods' agreement is therefore also counted without it. A value “on a cluster” is a hybrid's on the slab, corrected to the named method on a cluster that is cut from it, and so isn't independent of that hybrid's."], "members": [{"member": "Ge, at a surface Ge atom", "r²SCAN+rVV10": 0.09, "CCSD(T) on a cluster": 0.27, "HSE06-D3(BJ)": 0.09, "rev-vdW-DF2": 0.11, "RPBE": 0.48, "ωB97M-V": 0.24}, {"member": "Si, at a surface Si atom", "r²SCAN+rVV10": 0.31, "CCSD(T) on a cluster": 0.54, "HSE06-D3(BJ)": 0.33, "rev-vdW-DF2": 0.37, "RPBE": 0.85, "ωB97M-V": 0.53}], "agreement": {"margin": 0.03, "all methods but CCSD(T) on a cluster and RPBE": {"on_each_member's_sign": {"agree": 2, "disagree": 0}, "on_each_pair's_order": {"agree": 1, "disagree": 0}}, "all methods": {"on_each_member's_sign": {"agree": 2, "disagree": 0}, "on_each_pair's_order": {"agree": 1, "disagree": 0}}, "HSE06-D3(BJ) against r²SCAN+rVV10": {"on_each_member's_sign": {"agree": 2, "disagree": 0}, "on_each_pair's_order": {"agree": 1, "disagree": 0}, "mean_difference": 0.01, "mean_absolute_difference_as_percent_of_the_mean_size": 5.0, "mean_absolute_difference_in_changes_between_members_as_percent_of_their_mean_size": 9.1}, "rev-vdW-DF2 against r²SCAN+rVV10": {"on_each_member's_sign": {"agree": 2, "disagree": 0}, "on_each_pair's_order": {"agree": 1, "disagree": 0}, "mean_difference": 0.04, "mean_absolute_difference_as_percent_of_the_mean_size": 20.0, "mean_absolute_difference_in_changes_between_members_as_percent_of_their_mean_size": 18.2}, "ωB97M-V against r²SCAN+rVV10": {"on_each_member's_sign": {"agree": 2, "disagree": 0}, "on_each_pair's_order": {"agree": 1, "disagree": 0}, "mean_difference": 0.185, "mean_absolute_difference_as_percent_of_the_mean_size": 92.5, "mean_absolute_difference_in_changes_between_members_as_percent_of_their_mean_size": 31.8}, "CCSD(T) on a cluster against r²SCAN+rVV10": {"on_each_member's_sign": {"agree": 2, "disagree": 0}, "on_each_pair's_order": {"agree": 1, "disagree": 0}, "mean_difference": 0.205, "mean_absolute_difference_as_percent_of_the_mean_size": 102.5, "mean_absolute_difference_in_changes_between_members_as_percent_of_their_mean_size": 22.7}, "RPBE against r²SCAN+rVV10": {"on_each_member's_sign": {"agree": 2, "disagree": 0}, "on_each_pair's_order": {"agree": 1, "disagree": 0}, "mean_difference": 0.465, "mean_absolute_difference_as_percent_of_the_mean_size": 232.5, "mean_absolute_difference_in_changes_between_members_as_percent_of_their_mean_size": 68.2}}}, {"quantity": "the largest rise on the whole way from the reactants to the products, any desorption included, in eV", "methods_and_checks": ["Plane-wave PAW DFT on slabs in the DFT code, with no zero-point terms. A learned potential proposed the structures, r²SCAN+rVV10 converged them, and any other method is a single point on those. This sort of step hasn't been checked against measurements. Where 17 of our saddles' energies from the gas were set against experiments, mostly for small molecules on silicon and metals, r²SCAN+rVV10 was off by 0.38 eV on average (70% of their mean size), and too low in 16. On the same structures the error was 0.30 eV (55%) in rev-vdW-DF2, 0.28 eV (51%) in RPBE. RPBE has no dispersion term, so can put a state that dispersion binds, as it does a large adsorbed molecule, far too high. The methods' agreement is therefore also counted without it. A value “on a cluster” is a hybrid's on the slab, corrected to the named method on a cluster that is cut from it, and so isn't independent of that hybrid's."], "members": [{"member": "Ge, at a surface Ge atom", "r²SCAN+rVV10": 0.09, "CCSD(T) on a cluster": 0.27, "HSE06-D3(BJ)": 0.09, "rev-vdW-DF2": 0.11, "RPBE": 0.66, "ωB97M-V": 0.24}, {"member": "Si, at a surface Si atom", "r²SCAN+rVV10": 0.31, "CCSD(T) on a cluster": 0.54, "HSE06-D3(BJ)": 0.33, "rev-vdW-DF2": 0.37, "RPBE": 1.0, "ωB97M-V": 0.53}], "agreement": {"margin": 0.03, "all methods but CCSD(T) on a cluster and RPBE": {"on_each_member's_sign": {"agree": 2, "disagree": 0}, "on_each_pair's_order": {"agree": 1, "disagree": 0}}, "all methods": {"on_each_member's_sign": {"agree": 2, "disagree": 0}, "on_each_pair's_order": {"agree": 1, "disagree": 0}}, "HSE06-D3(BJ) against r²SCAN+rVV10": {"on_each_member's_sign": {"agree": 2, "disagree": 0}, "on_each_pair's_order": {"agree": 1, "disagree": 0}, "mean_difference": 0.01, "mean_absolute_difference_as_percent_of_the_mean_size": 5.0, "mean_absolute_difference_in_changes_between_members_as_percent_of_their_mean_size": 9.1}, "rev-vdW-DF2 against r²SCAN+rVV10": {"on_each_member's_sign": {"agree": 2, "disagree": 0}, "on_each_pair's_order": {"agree": 1, "disagree": 0}, "mean_difference": 0.04, "mean_absolute_difference_as_percent_of_the_mean_size": 20.0, "mean_absolute_difference_in_changes_between_members_as_percent_of_their_mean_size": 18.2}, "ωB97M-V against r²SCAN+rVV10": {"on_each_member's_sign": {"agree": 2, "disagree": 0}, "on_each_pair's_order": {"agree": 1, "disagree": 0}, "mean_difference": 0.185, "mean_absolute_difference_as_percent_of_the_mean_size": 92.5, "mean_absolute_difference_in_changes_between_members_as_percent_of_their_mean_size": 31.8}, "CCSD(T) on a cluster against r²SCAN+rVV10": {"on_each_member's_sign": {"agree": 2, "disagree": 0}, "on_each_pair's_order": {"agree": 1, "disagree": 0}, "mean_difference": 0.205, "mean_absolute_difference_as_percent_of_the_mean_size": 102.5, "mean_absolute_difference_in_changes_between_members_as_percent_of_their_mean_size": 22.7}, "RPBE against r²SCAN+rVV10": {"on_each_member's_sign": {"agree": 2, "disagree": 0}, "on_each_pair's_order": {"agree": 1, "disagree": 0}, "mean_difference": 0.63, "mean_absolute_difference_as_percent_of_the_mean_size": 315.0, "mean_absolute_difference_in_changes_between_members_as_percent_of_their_mean_size": 54.5}}}, {"quantity": "the saddle's energy from the gas, in eV", "methods_and_checks": ["Plane-wave PAW DFT on slabs in the DFT code, with no zero-point terms. A learned potential proposed the structures, r²SCAN+rVV10 converged them, and any other method is a single point on those. This sort of step hasn't been checked against measurements. Where 17 of our saddles' energies from the gas were set against experiments, mostly for small molecules on silicon and metals, r²SCAN+rVV10 was off by 0.38 eV on average (70% of their mean size), and too low in 16. On the same structures the error was 0.30 eV (55%) in rev-vdW-DF2, 0.28 eV (51%) in RPBE. RPBE has no dispersion term, so can put a state that dispersion binds, as it does a large adsorbed molecule, far too high. The methods' agreement is therefore also counted without it. A value “on a cluster” is a hybrid's on the slab, corrected to the named method on a cluster that is cut from it, and so isn't independent of that hybrid's."], "members": [{"member": "Ge, at a surface Ge atom", "r²SCAN+rVV10": -0.2, "CCSD(T) on a cluster": -0.01, "HSE06-D3(BJ)": -0.29, "rev-vdW-DF2": -0.14, "RPBE": 0.66, "ωB97M-V": -0.07}, {"member": "Si, at a surface Si atom", "r²SCAN+rVV10": 0.03, "CCSD(T) on a cluster": 0.25, "HSE06-D3(BJ)": -0.04, "rev-vdW-DF2": 0.11, "RPBE": 1.0, "ωB97M-V": 0.21}], "agreement": {"margin": 0.03, "all methods but CCSD(T) on a cluster and RPBE": {"on_each_member's_sign": {"agree": 1, "disagree": 1}, "on_each_pair's_order": {"agree": 1, "disagree": 0}}, "all methods": {"on_each_member's_sign": {"agree": 0, "disagree": 2}, "on_each_pair's_order": {"agree": 1, "disagree": 0}}, "HSE06-D3(BJ) against r²SCAN+rVV10": {"on_each_member's_sign": {"agree": 1, "disagree": 0, "too_close_to_tell": 1}, "on_each_pair's_order": {"agree": 1, "disagree": 0}, "mean_difference": -0.08, "mean_absolute_difference_as_percent_of_the_mean_size": 69.6, "mean_absolute_difference_in_changes_between_members_as_percent_of_their_mean_size": 8.7}, "rev-vdW-DF2 against r²SCAN+rVV10": {"on_each_member's_sign": {"agree": 1, "disagree": 0, "too_close_to_tell": 1}, "on_each_pair's_order": {"agree": 1, "disagree": 0}, "mean_difference": 0.07, "mean_absolute_difference_as_percent_of_the_mean_size": 60.9, "mean_absolute_difference_in_changes_between_members_as_percent_of_their_mean_size": 8.7}, "ωB97M-V against r²SCAN+rVV10": {"on_each_member's_sign": {"agree": 1, "disagree": 0, "too_close_to_tell": 1}, "on_each_pair's_order": {"agree": 1, "disagree": 0}, "mean_difference": 0.155, "mean_absolute_difference_as_percent_of_the_mean_size": 134.8, "mean_absolute_difference_in_changes_between_members_as_percent_of_their_mean_size": 21.7}, "CCSD(T) on a cluster against r²SCAN+rVV10": {"on_each_member's_sign": {"agree": 0, "disagree": 0, "too_close_to_tell": 2}, "on_each_pair's_order": {"agree": 1, "disagree": 0}, "mean_difference": 0.205, "mean_absolute_difference_as_percent_of_the_mean_size": 178.3, "mean_absolute_difference_in_changes_between_members_as_percent_of_their_mean_size": 13.0}, "RPBE against r²SCAN+rVV10": {"on_each_member's_sign": {"agree": 0, "disagree": 1, "too_close_to_tell": 1}, "on_each_pair's_order": {"agree": 1, "disagree": 0}, "mean_difference": 0.915, "mean_absolute_difference_as_percent_of_the_mean_size": 795.7, "mean_absolute_difference_in_changes_between_members_as_percent_of_their_mean_size": 47.8}}}, {"quantity": "the adsorption energy, in eV", "methods_and_checks": ["Plane-wave PAW DFT on slabs in the DFT code, with no zero-point terms. A learned potential proposed the structures, r²SCAN+rVV10 converged them, and any other method is a single point on those. This sort of step hasn't been checked against measurements. Where 17 of our saddles' energies from the gas were set against experiments, mostly for small molecules on silicon and metals, r²SCAN+rVV10 was off by 0.38 eV on average (70% of their mean size), and too low in 16. On the same structures the error was 0.30 eV (55%) in rev-vdW-DF2, 0.28 eV (51%) in RPBE. RPBE has no dispersion term, so can put a state that dispersion binds, as it does a large adsorbed molecule, far too high. The methods' agreement is therefore also counted without it. A value “on a cluster” is a hybrid's on the slab, corrected to the named method on a cluster that is cut from it, and so isn't independent of that hybrid's."], "members": [{"member": "Ge, at a surface Ge atom", "r²SCAN+rVV10": -0.29, "CCSD(T) on a cluster": -0.28, "HSE06-D3(BJ)": -0.38, "rev-vdW-DF2": -0.25, "RPBE": 0.17, "ωB97M-V": -0.31}, {"member": "Si, at a surface Si atom", "r²SCAN+rVV10": -0.28, "CCSD(T) on a cluster": -0.29, "HSE06-D3(BJ)": -0.37, "rev-vdW-DF2": -0.26, "RPBE": 0.15, "ωB97M-V": -0.31}], "agreement": {"margin": 0.03, "all methods but CCSD(T) on a cluster and RPBE": {"on_each_member's_sign": {"agree": 2, "disagree": 0}, "on_each_pair's_order": {"agree": 0, "disagree": 0, "too_close_to_tell": 1}}, "all methods": {"on_each_member's_sign": {"agree": 0, "disagree": 2}, "on_each_pair's_order": {"agree": 0, "disagree": 0, "too_close_to_tell": 1}}, "HSE06-D3(BJ) against r²SCAN+rVV10": {"on_each_member's_sign": {"agree": 2, "disagree": 0}, "on_each_pair's_order": {"agree": 0, "disagree": 0, "too_close_to_tell": 1}, "mean_difference": -0.09, "mean_absolute_difference_as_percent_of_the_mean_size": 31.6, "mean_absolute_difference_in_changes_between_members_as_percent_of_their_mean_size": null}, "rev-vdW-DF2 against r²SCAN+rVV10": {"on_each_member's_sign": {"agree": 2, "disagree": 0}, "on_each_pair's_order": {"agree": 0, "disagree": 0, "too_close_to_tell": 1}, "mean_difference": 0.03, "mean_absolute_difference_as_percent_of_the_mean_size": 10.5, "mean_absolute_difference_in_changes_between_members_as_percent_of_their_mean_size": null}, "ωB97M-V against r²SCAN+rVV10": {"on_each_member's_sign": {"agree": 2, "disagree": 0}, "on_each_pair's_order": {"agree": 0, "disagree": 0, "too_close_to_tell": 1}, "mean_difference": -0.025, "mean_absolute_difference_as_percent_of_the_mean_size": 8.8, "mean_absolute_difference_in_changes_between_members_as_percent_of_their_mean_size": null}, "CCSD(T) on a cluster against r²SCAN+rVV10": {"on_each_member's_sign": {"agree": 2, "disagree": 0}, "on_each_pair's_order": {"agree": 0, "disagree": 0, "too_close_to_tell": 1}, "mean_difference": 0.0, "mean_absolute_difference_as_percent_of_the_mean_size": 3.5, "mean_absolute_difference_in_changes_between_members_as_percent_of_their_mean_size": null}, "RPBE against r²SCAN+rVV10": {"on_each_member's_sign": {"agree": 0, "disagree": 2}, "on_each_pair's_order": {"agree": 0, "disagree": 0, "too_close_to_tell": 1}, "mean_difference": 0.445, "mean_absolute_difference_as_percent_of_the_mean_size": 156.1, "mean_absolute_difference_in_changes_between_members_as_percent_of_their_mean_size": null}}}, {"quantity": "the reaction energy, in eV", "methods_and_checks": ["Plane-wave PAW DFT on slabs in the DFT code, with no zero-point terms. A learned potential proposed the structures, r²SCAN+rVV10 converged them, and any other method is a single point on those. This sort of step hasn't been checked against measurements. Where 17 of our saddles' energies from the gas were set against experiments, mostly for small molecules on silicon and metals, r²SCAN+rVV10 was off by 0.38 eV on average (70% of their mean size), and too low in 16. On the same structures the error was 0.30 eV (55%) in rev-vdW-DF2, 0.28 eV (51%) in RPBE. RPBE has no dispersion term, so can put a state that dispersion binds, as it does a large adsorbed molecule, far too high. The methods' agreement is therefore also counted without it. A value “on a cluster” is a hybrid's on the slab, corrected to the named method on a cluster that is cut from it, and so isn't independent of that hybrid's."], "members": [{"member": "Ge, at a surface Ge atom", "r²SCAN+rVV10": -2.24, "CCSD(T) on a cluster": -2.23, "HSE06-D3(BJ)": -2.29, "rev-vdW-DF2": -1.81, "RPBE": -0.84, "ωB97M-V": -2.1}, {"member": "Si, at a surface Si atom", "r²SCAN+rVV10": -1.67, "CCSD(T) on a cluster": -1.63, "HSE06-D3(BJ)": -1.75, "rev-vdW-DF2": -1.31, "RPBE": -0.27, "ωB97M-V": -1.5}], "agreement": {"margin": 0.03, "all methods but CCSD(T) on a cluster and RPBE": {"on_each_member's_sign": {"agree": 2, "disagree": 0}, "on_each_pair's_order": {"agree": 1, "disagree": 0}}, "all methods": {"on_each_member's_sign": {"agree": 2, "disagree": 0}, "on_each_pair's_order": {"agree": 1, "disagree": 0}}, "HSE06-D3(BJ) against r²SCAN+rVV10": {"on_each_member's_sign": {"agree": 2, "disagree": 0}, "on_each_pair's_order": {"agree": 1, "disagree": 0}, "mean_difference": -0.065, "mean_absolute_difference_as_percent_of_the_mean_size": 3.3, "mean_absolute_difference_in_changes_between_members_as_percent_of_their_mean_size": 5.3}, "rev-vdW-DF2 against r²SCAN+rVV10": {"on_each_member's_sign": {"agree": 2, "disagree": 0}, "on_each_pair's_order": {"agree": 1, "disagree": 0}, "mean_difference": 0.395, "mean_absolute_difference_as_percent_of_the_mean_size": 20.2, "mean_absolute_difference_in_changes_between_members_as_percent_of_their_mean_size": 12.3}, "ωB97M-V against r²SCAN+rVV10": {"on_each_member's_sign": {"agree": 2, "disagree": 0}, "on_each_pair's_order": {"agree": 1, "disagree": 0}, "mean_difference": 0.155, "mean_absolute_difference_as_percent_of_the_mean_size": 7.9, "mean_absolute_difference_in_changes_between_members_as_percent_of_their_mean_size": 5.3}, "CCSD(T) on a cluster against r²SCAN+rVV10": {"on_each_member's_sign": {"agree": 2, "disagree": 0}, "on_each_pair's_order": {"agree": 1, "disagree": 0}, "mean_difference": 0.025, "mean_absolute_difference_as_percent_of_the_mean_size": 1.3, "mean_absolute_difference_in_changes_between_members_as_percent_of_their_mean_size": 5.3}, "RPBE against r²SCAN+rVV10": {"on_each_member's_sign": {"agree": 2, "disagree": 0}, "on_each_pair's_order": {"agree": 1, "disagree": 0}, "mean_difference": 1.4, "mean_absolute_difference_as_percent_of_the_mean_size": 71.6, "mean_absolute_difference_in_changes_between_members_as_percent_of_their_mean_size": 0.0}}}]}